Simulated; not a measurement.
{"material": "P4/nmm BiOCl(001) on Fm-3m CoSi₂(110)", "what": "A dielectric film's permittivity, and the inverse capacitance of its ideal interface, calculated in r²SCAN+rVV10", "check_against_measurements": "The interface capacitance from this method failed its check against measurements, so it is only an ideal, abrupt interface's and shouldn't be taken for a real device's. On six measured capacitors it did worse than guessing, being about 60 m²/F too low for two of amorphous Al₂O₃, for which sapphire stood in, and from 7 too low to 9 too high for the others. The permittivities were far better than guessing, but also missed the bars that were set beforehand: the static one through a few crystals with soft modes, and the electronic one narrowly.", "cell": {"method": "Both lattices are from r²SCAN+rVV10 in VASP, and the electrode is strained to fit the film. This is the pair's smallest fit, whose faces needn't be those that would grow. The learned potential PET-MAD, with D3's dispersion, relaxed 32 placings and chose the endings and how the two lie. r²SCAN+rVV10 in our DFT code then relaxed the stack to 0.01 eV/Å, within any symmetry that it nearly had, and with the electrode's last 3 Å held where that potential left it. The DFT runs have no spin. It wasn't searched for unstable modes, and nothing tests whether the two would react.", "film": {"bulk_lattice_lengths_A": [3.893, 3.893, 7.352], "atoms": 120, "thickness_between_outer_atoms_A": 34.7, "plane_at_the_interface_before_relaxing": "4 Cl"}, "electrode": {"bulk_lattice_lengths_A": [5.308, 5.308, 5.308], "atoms": 54, "thickness_between_outer_atoms_A": 9.4, "plane_at_the_interface_before_relaxing": "3 Co and 6 Si", "strain_in_the_plane": "+3.7% and −2.2%"}, "shortest_distance_across": "2.39 Å, from the electrode's Co to the film's Cl"}, "with_frozen_ions": {"method": "r²SCAN+rVV10, with electrons and then holes drawn in by a charged sheet over the film. The ions are frozen.", "program": "our DFT code", "no_value": "The gate changed the filling of the film's own levels by more than our limit, which is 2% of the added carriers, with both electrons and holes. That says nothing of a real stack's leakage, since this functional's gaps are too narrow and the levels may belong to the film's cut faces."}, "bulk_crystal": {"method": "The dielectric response of the film's bulk crystal in r²SCAN+rVV10, along the film's normal, at 0 K and in a fixed cell", "program": "our DFT code", "known_error": "Against measurements, the electronic value was 5% too high on average (41 crystals). The static one was a median of 5% off (43), but up to 60% too high where a mode is soft, and over three times too high in rutile.", "pressure_at_this_lattice_GPa": -0.1, "static_permittivity": 11.8, "electronic_permittivity": 4.77}, "structure": {"about": "As relaxed above. The first 120 atoms are the film's.", "cell_in_the_plane_A": [[3.893, 0.0], [0.0, 15.572]], "symbols": "Cl Bi O O Bi Cl Cl Bi O O Bi Cl Cl Bi O O Bi Cl Cl Bi O O Bi Cl Cl Bi O O Bi Cl Cl Bi O O Bi Cl Cl Bi O O Bi Cl Cl Bi O O Bi Cl Cl Bi O O Bi Cl Cl Bi O O Bi Cl Cl Bi O O Bi Cl Cl Bi O O Bi Cl Cl Bi O O Bi Cl Cl Bi O O Bi Cl Cl Bi O O Bi Cl Cl Bi O O Bi Cl Cl Bi O O Bi Cl Cl Bi O O Bi Cl Cl Bi O O Bi Cl Cl Bi O O Bi Cl Co Si Si Co Si Si Co Si Si Co Si Si Co Si Si Co Si Si Co Si Si Co Si Si Co Si Si Co Si Si Co Si Si Co Si Si Co Si Si Co Si Si Co Si Si Co Si Si Co Si Si Co Si Si", "positions_A": "1.95 0.00 52.56; 3.89 1.95 51.20; 3.89 0.00 49.95; 1.95 1.95 49.95; 1.95 0.00 48.70; 0.00 1.95 47.36; 1.95 0.00 45.16; 0.00 1.95 43.83; 0.00 0.00 42.58; 1.95 1.95 42.58; 1.95 0.00 41.33; 0.00 1.95 40.00; 1.95 0.00 37.80; 0.00 1.95 36.47; 0.00 0.00 35.22; 1.95 1.95 35.22; 1.95 0.00 33.97; 0.00 1.95 32.63; 1.95 0.00 30.43; 0.00 1.95 29.11; 0.00 0.00 27.85; 1.95 1.95 27.85; 1.95 0.01 26.60; 0.00 1.98 25.26; 1.95 0.05 23.11; 3.89 1.95 21.74; 3.89 0.00 20.57; 1.95 1.96 20.48; 1.95 15.53 19.30; 0.00 1.73 17.85; 1.95 3.90 52.56; 3.89 5.84 51.20; 3.89 3.90 49.95; 1.95 5.84 49.95; 1.95 3.90 48.70; 0.00 5.84 47.36; 1.95 3.90 45.16; 0.00 5.84 43.83; 0.00 3.90 42.58; 1.95 5.84 42.58; 1.95 3.90 41.33; 0.00 5.84 40.00; 1.95 3.90 37.80; 0.00 5.84 36.47; 0.00 3.89 35.22; 1.95 5.84 35.22; 1.95 3.89 33.97; 0.00 5.84 32.63; 1.95 3.89 30.44; 0.00 5.84 29.11; 0.00 3.90 27.86; 1.95 5.84 27.86; 1.95 3.90 26.61; 0.00 5.84 25.26; 1.95 3.95 23.01; 3.89 5.84 21.65; 0.00 3.88 20.40; 1.95 5.84 20.37; 1.95 3.86 19.18; 0.00 5.84 17.83; 1.95 7.79 52.56; 3.89 9.73 51.20; 3.89 7.79 49.95; 1.95 9.73 49.95; 1.95 7.79 48.70; 0.00 9.73 47.36; 1.95 7.79 45.16; 0.00 9.73 43.83; 0.00 7.79 42.58; 1.95 9.73 42.58; 1.95 7.79 41.33; 0.00 9.73 40.00; 1.95 7.79 37.80; 0.00 9.73 36.47; 0.00 7.79 35.22; 1.95 9.73 35.22; 1.95 7.79 33.97; 0.00 9.74 32.63; 1.95 7.79 30.44; 0.00 9.73 29.11; 0.00 7.79 27.86; 1.95 9.73 27.85; 1.95 7.78 26.61; 0.00 9.71 25.26; 1.95 7.74 23.01; 3.89 9.73 21.74; 3.89 7.80 20.40; 1.95 9.73 20.48; 1.95 7.82 19.18; 0.00 9.95 17.85; 1.95 11.68 52.56; 3.89 13.63 51.20; 3.89 11.68 49.95; 1.95 13.63 49.95; 1.95 11.68 48.70; 0.00 13.63 47.36; 1.95 11.68 45.16; 0.00 13.63 43.83; 0.00 11.68 42.58; 1.95 13.63 42.58; 1.95 11.68 41.33; 0.00 13.63 40.00; 1.95 11.68 37.80; 0.00 13.63 36.47; 0.00 11.68 35.22; 1.95 13.63 35.22; 1.95 11.68 33.97; 0.00 13.63 32.63; 1.95 11.68 30.43; 0.00 13.63 29.10; 0.00 11.68 27.85; 1.95 13.63 27.84; 1.95 11.67 26.60; 0.00 13.63 25.26; 1.95 11.63 23.11; 3.89 13.63 21.83; 0.00 11.69 20.57; 1.95 13.63 20.59; 1.95 11.73 19.30; 0.00 13.63 18.03; 1.95 8.44 6.00; 3.89 7.20 6.05; 0.00 9.67 6.05; 0.00 11.03 7.87; 1.95 9.75 7.83; 1.95 7.12 7.83; 1.95 8.46 9.70; 0.00 7.18 9.72; 0.00 9.74 9.76; 0.00 11.08 11.66; 1.95 9.80 11.57; 1.95 7.09 11.52; 1.95 8.38 13.33; 0.00 7.11 13.53; 0.00 9.68 13.48; 0.00 10.88 15.44; 1.95 9.58 15.23; 1.95 7.17 15.29; 1.95 3.25 6.00; 3.89 2.01 6.05; 0.00 4.48 6.05; 0.00 5.84 7.87; 1.95 4.56 7.83; 1.95 1.93 7.83; 1.95 3.22 9.70; 0.00 1.95 9.76; 0.00 4.50 9.72; 3.89 5.84 11.59; 1.95 4.60 11.52; 1.95 1.88 11.57; 1.95 3.30 13.33; 0.00 2.00 13.48; 0.00 4.57 13.53; 0.00 5.84 15.44; 1.95 4.51 15.29; 1.95 2.10 15.23; 1.95 13.63 6.00; 3.89 12.39 6.05; 0.00 14.86 6.05; 0.00 0.65 7.87; 1.95 14.94 7.83; 1.95 12.32 7.83; 1.95 13.63 9.74; 0.00 12.36 9.75; 0.00 14.89 9.75; 0.00 0.61 11.66; 1.95 14.92 11.68; 1.95 12.34 11.68; 1.95 13.63 13.65; 0.00 12.31 13.61; 0.00 14.95 13.61; 0.00 0.80 15.44; 1.95 15.14 15.32; 1.95 12.12 15.32"}, "run_times": ["structure search with the learned potential PET-MAD and D3 (174 atoms): 420 s on 16 vCPUs (AMD EPYC).", "r²SCAN+rVV10 relaxation of the stack in our DFT code (174 atoms): 649 s on 16 vCPUs (AMD EPYC).", "r²SCAN+rVV10 gating of the stack with frozen ions in our DFT code, 2 runs (174 atoms): 453 to 522 s each on 32 vCPUs (AMD EPYC).", "r²SCAN+rVV10 dielectric response of the bulk crystal in our DFT code (6 atoms): 39 s on 16 vCPUs (AMD EPYC)."]}